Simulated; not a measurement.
{"formula": "Li3AuSe2", "space_group": "Ibam", "property": "electric field gradients and quadrupole couplings", "method": {"name": "r²SCAN", "program": "dft", "known_error": "These runs use's own PAW data, which differ from the ground state's."}, "notes": ["The gradients are for atoms at rest. Vzz is the tensor's principal value of largest size. A coupling is the size of eQVzz/h, for the isotope's tabulated quadrupole moment Q (Stone, IAEA, INDC(NDS)-0833, 2021). A site's number counts its element's sites in the structure's order.", "Spin–orbit coupling is left out, which can move the gradients at and beside Au. In our tests it moved some heavy elements' by next to nothing, and Bi's in Bi₂Se₃ by over half.", "The remaining notes are on the crystal's structure and ground state.", "The gap in r²SCAN is typically 20 to 30% too narrow, by our tests.", "With spin–orbit coupling a gap in r²SCAN is usually too narrow, so it needn't be nearer the real one than the gap without."], "caution": "The crystal's structure or ground state is in some doubt; see the notes after the results.", "values": {"sites": {"Li1": {"Vzz_1e21_V_per_m2": 0.062, "asymmetry": 0.04, "isotope": "7Li", "quadrupole_coupling_size_MHz": 0.06, "highest_NQR_line_MHz": 0.03}, "Li2": {"Vzz_1e21_V_per_m2": -0.07, "asymmetry": 0.28, "isotope": "7Li", "quadrupole_coupling_size_MHz": 0.068, "highest_NQR_line_MHz": 0.034}, "Au": {"Vzz_1e21_V_per_m2": -45.1, "asymmetry": 0.31, "Vzz_axis": "towards a neighbouring Se", "isotope": "197Au", "quadrupole_coupling_size_MHz": 597, "highest_NQR_line_MHz": 303}, "Se": {"Vzz_1e21_V_per_m2": 21.9, "asymmetry": 0.01}}}, "structure": {"cell": {"a": 6.087, "b": 11.684, "c": 6.59}, "sites": [["Li", "4a", 0, 0, 0.25], ["Li", "8g", 0, 0.2786, 0.25], ["Au", "4d", 0.5, 0, 0], ["Se", "8j", 0.2046, 0.141, 0]], "relaxed_in": "r²SCAN", "starting_structure": "a calculated one, made by putting other elements into a structure from the Materials Project or the Crystallography Open Database and relaxing it with the learned potential PET-OMat"}, "ground_state": {"method": "r²SCAN", "program": "dft", "energy_above_hull_meV_per_atom": 2, "magnetic_order": "none"}, "notes_on_the_results": {"notes": ["By Löwdin's projections in the DFT code, Au's d orbitals hold 9.75 electrons, and dxy + dx²−y² − (dxz + dyz)/2 − dz² is +0.20, with z along the axis of Vzz. These counts move charge from anions to cations, so they compare only between sites with like neighbours, and to about 0.03 electron. A positive imbalance makes Vzz more positive, but uneven p orbitals, which aren't counted, often outweigh it.", "The gradient at Au is less sure than the known error says. Those of linear gold(I) were 11 to 38% too small, and those of square-planar gold(III) up to 1.9 mm/s off, most of all where the measured one is near zero.", "The remaining notes are on the crystal's structure and ground state.", "Learned potentials relaxed some other structures of this formula and put them higher, and DFT didn't calculate them, so one may still be lower."]}, "run_times": {"this_property": ["r²SCAN single point with electric field gradients (12 atoms, 180 k-points): 34 s on 4 vCPUs (Intel Xeon).", "r²SCAN single point (12 atoms, 180 k-points): 23 s on 4 vCPUs (Intel Xeon).", "Together these used 3.8 vCPU-minutes."]}}